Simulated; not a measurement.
{"formula": "Fe5Co2", "space_group": "P-1", "property": "magnetic ground state among collinear orders", "method": {"name": "r²SCAN", "program": "our DFT code", "known_error": "On metals of V to Ni other than oxides and halides in our tests, it told rightly whether a magnet has a net moment or is an antiferromagnet in 82 of 96, made strong magnets' net moments 14% too large on average, and gave moments to 13 of 22 that have no magnetic order. Its competing phases and elements may have used any of our builds. Put on one zero, their energies agreed within 0.13 meV per atom in nine of ten, but about one magnetic run in fifty ended in another state."}, "notes": ["The moments are spins alone, and a site's is that within a sphere whose radius is about 0.4 of its atom's shortest bond.", "A label such as Fe1 counts that element's sites, in the structure's order.", "Moments that are too large can reverse the polarisation's sign, as they do in iron.", "r²SCAN puts the magnetic metals Cr, Fe and Co too low in energy beside many of their compounds, so one that has been made can seem unstable, most of all where that element is among its competing phases.", "In our tests r²SCAN made most magnetic metals' net moments too large, a few by over half. A weak moment can be several times too large, and even a large one may not be real."], "caution": "Some of these results are doubtful; see the notes after them.", "structure": {"cell": {"a": 2.467, "b": 6.182, "c": 6.176, "alpha": 118.27, "beta": 97.43, "gamma": 97.76}, "sites": [["Fe", "1a", 0, 0, 0], ["Fe", "2i", 0.1543, 0.5718, 0.8584], ["Fe", "2i", 0.4293, 0.7169, 0.5708], ["Co", "2i", 0.286, 0.143, 0.7143]], "relaxed_in": "r²SCAN", "starting_structure": "a calculated one from the Alexandria database"}, "values": {"magnetic_order": "ferromagnetic", "kind_of_order_is_decided_in_this_method": true, "net_moment_μB_per_formula_unit": 17.03, "magnetisation_T": 2.48, "site_moments_μB": {"Fe1": 2.79, "Fe2": 2.8, "Fe3": 2.79, "Co": 2.01}, "spin_polarisation_at_fermi_level_percent": -31, "list_of_orders": [{"order": "parallel spins", "energy_meV_per_magnetic_atom": 0}, {"order": "spins opposed in none of the Co–Fe3 pairs at 2.44 Å, half of the Co–Fe2 pairs at 2.45 Å and none of the Co–Fe1 pairs at 2.45 Å", "energy_meV_per_magnetic_atom": 190}, {"order": "spins opposed in half of the Co–Fe3 pairs at 2.44 Å, none of the Co–Fe2 pairs at 2.45 Å and none of the Co–Fe1 pairs at 2.45 Å", "energy_meV_per_magnetic_atom": 192}, {"order": "spins opposed in all of the Co–Fe3 pairs at 2.44 Å, none of the Co–Fe2 pairs at 2.45 Å and none of the Co–Fe1 pairs at 2.45 Å", "energy_meV_per_magnetic_atom": 310}, {"order": "Co opposed to Fe (spins opposed in all of the Co–Fe3 pairs at 2.44 Å, all of the Co–Fe2 pairs at 2.45 Å and all of the Co–Fe1 pairs at 2.45 Å) (1.3 μB on Co)", "energy_meV_per_magnetic_atom": 334}]}, "ground_state": {"method": "r²SCAN", "program": "our DFT code", "energy_above_hull_meV_per_atom": 43}, "repeats": [{"of": "relaxation and ground state", "report": ["VASP relaxed Fe₅Co₂ again in r²SCAN, from our DFT code's structure but with its own starting spins, with VASP's own PAW files and energies of the elements. Our DFT code's values are in brackets.", "It has space group P-1, with a = 2.466 Å (2.467 Å), b = 6.178 Å (6.182 Å), c = 6.171 Å (6.176 Å), α = 118.30° (118.27°), β = 97.36° (97.43°), γ = 97.81° (97.76°), and no atom shifted by more than 0.001 Å within the cell.", "Formation energy: −0.103 eV per atom (−0.103).", "Volume: 11.43 Å³ per atom (11.45).", "Gap: 0.00 eV (0.00).", "Net moment: 17.06 μB per formula unit (17.03).", "Largest site moment: 2.80 μB (2.80).", "Magnetism: ferromagnetic, with a net moment of 17.06 μB per formula unit (μ₀M = 2.485 T). The moments within atomic spheres, whose radii are about 0.4 of each atom's shortest bond and so grow with it, are Fe1 2.80, Fe2 2.80, Fe3 2.80, Co 2.02 μB.", "This is the lowest state found from 39 collinear starts. On the structure relaxed from parallel spins, rougher runs with fewer k-points give the states these energies in meV per Fe or Co atom, by the share of pairs that are opposed: parallel, 0; none of Co–Fe3 at 2.44 Å, half of Co–Fe2 at 2.44 Å and none of Co–Fe1 at 2.45 Å, +187; half of Co–Fe3 at 2.44 Å, none of Co–Fe2 at 2.44 Å and none of Co–Fe1 at 2.45 Å, +190; all of Co–Fe3 at 2.44 Å, none of Co–Fe2 at 2.44 Å and none of Co–Fe1 at 2.45 Å, +309; Co opposed to Fe (all of Co–Fe3 at 2.44 Å, all of Co–Fe2 at 2.44 Å and all of Co–Fe1 at 2.45 Å) (1.3 μB on Co), +332. With each relaxed and with the full k-points, the best other state lies 175 meV per Fe or Co atom higher. The list leaves out further states, from +194 up."], "run_times": {"this_calculation": ["VASP, r²SCAN single point (7 atoms, 72 k-points, spin-polarised, light settings): 5.2 min on 4 vCPUs (Intel Xeon).", "VASP, r²SCAN single point, 47 runs: from 6.1 min (7 atoms, 325 k-points, spin-polarised, light settings) to 4.3 h (14 atoms, 175 k-points, spin-polarised, light settings) on 16 vCPUs, summing to 37 h.", "VASP, r²SCAN single point (14 atoms, 320 k-points, spin-polarised): 40 min on 32 vCPUs (Intel Xeon).", "The learned potential PET-OMat, finite-difference Hessian to precondition DFT's relaxation, 5 runs: from 8 s to 15 s (both of those: 14 atoms) on 4 vCPUs, summing to 61 s.", "VASP, r²SCAN relaxation, 5 runs (spin-polarised): from 21 min (7 atoms, 300 k-points, 2 steps) to 5.3 h (14 atoms, 128 k-points, 8 steps) on 32 vCPUs, summing to 8.9 h.", "VASP, r²SCAN single point with band energies (7 atoms, 672 k-points, bands at 841 k-points, spin-polarised): 32 min on 32 vCPUs (Intel Xeon).", "Together these used 912 vCPU-hours."]}}], "notes_on_the_results": {"notes": ["By their coarse meshes of k-points, the list's energies can be several meV off.", "The polarisation is averaged over about 0.1 eV, and is negative since it favours the minority spin.", "The crystal lies 43 meV per atom above another structure of this formula, one from Alexandria in space group R-3m.", "This is the lowest state found from 39 collinear starts. The list's distances and energies, per Fe or Co atom, are from rougher runs with fewer k-points, on the structure relaxed from parallel spins. With the two compared states relaxed and with the full k-points, the best other state lies 177 meV per Fe or Co atom higher. The list leaves out further states, from +195 up."]}}